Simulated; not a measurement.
{"formula": "Cu3VTeS3", "space_group": "R3m", "property": "surface energy and band edges", "of": {"face": "(1 1 -2 0)", "termination": "Cu, with S at 0.14 Å beneath it as cut"}, "method": {"name": "r²SCAN on a slab, with HSE06 for the band edges that are marked so", "program": "dft", "known_error": "In our tests on ten faces, ionisation energies were on average 0.4 eV off in HSE06 and 0.8 in r²SCAN, and up to 1.1 and 1.7 too low (MgO), and seven faces' affinities 0.3 and 0.4 eV off on average, and up to 0.9 and 1.2; the surface energy is untested."}, "notes": ["The band edges are the crystal's own, and leave out the face's states in the gap.", "The cut parts a slightly buckled plane of atoms, and a face that ends in the whole plane can have very different values.", "The slab is bare and stoichiometric. A learned potential (PET-OMat) chose its cut and starting positions, from which r²SCAN relaxed it, with its middle held. A reconstruction may have been missed.", "The values leave out spin–orbit coupling.", "The remaining notes are on the crystal's structure and ground state.", "r²SCAN puts Cu's and Ag's filled d levels too high, so such a compound's gap is typically 0.6 to 1.1 eV too narrow, and can close."], "structure": {"cell": {"a": 7.944, "c": 9.149}, "sites": [["Cu", "9b", 0.1622, 0.8378, 0], ["V", "3a", 0, 0, 0.1691], ["Te", "3a", 0, 0, 0.448], ["S", "9b", 0.1829, 0.8171, 0.7537]], "relaxed_in": "r²SCAN", "starting_structure": "a calculated one, made by putting other elements into a structure from the Materials Project or the Crystallography Open Database and relaxing it with the learned potential PET-OMat", "slab": {"atoms": 40, "thickness_A": 19.9, "surface_cell": {"a": 5.51, "b": 7.63, "gamma": 93.3}}}, "values": {"surface_energy_J_per_m2": 0.73, "ionisation_energy_eV": 4.59, "electron_affinity_eV": 3.65, "ionisation_energy_hse06_eV": 4.95, "electron_affinity_hse06_eV": 3.31, "gap_at_face_eV": 0.76, "empty_surface_states_below_conduction_bottom_eV": 0.18, "tensile_surface_stress_averaged_over_directions_N_per_m": 0.2, "outer_atoms_move_out_from_slab_middle_A": {"Cu": -0.46}}, "ground_state": {"method": "r²SCAN", "program": "dft", "energy_above_hull_meV_per_atom": 0, "magnetic_order": "none"}, "notes_on_the_results": {"notes": ["The cut breaks 4.8 Cu–S (2.27 Å) and 4.8 Cu–Te (2.58 Å) bonds per nm², besides 4.8 Cu–V (2.79 Å) contacts, for the two new faces together."]}, "run_times": {"this_property": ["The learned potential PET-OMat, first guess at the structure, which DFT may not use (8 atoms): 9 s on 4 vCPUs (AMD EPYC).", "The learned potential PET-OMat, screening and relaxations of candidate slabs, 3 runs (at most 128 atoms): from 32 s (1 face) to 2.6 min (12 faces) on 16 vCPUs, summing to 5.0 min.", "r²SCAN single point, 11 runs (cell with vacuum): from 21 s (24 atoms, 24 k-points) to 74 s (32 atoms, 100 k-points) on 16 vCPUs (AMD EPYC), summing to 7.8 min.", "r²SCAN single point, 9 runs: from 14 s (8 atoms, 192 k-points) to 1.8 min (48 atoms, 16 k-points, cell with vacuum) on 4 vCPUs, summing to 7.6 min.", "r²SCAN relaxation in a fixed cell (48 atoms, 9 k-points, cell with vacuum, 5 steps): 85 s on 4 vCPUs (AMD EPYC 9R45).", "r²SCAN relaxation in a fixed cell, 6 runs (cell with vacuum): from 22 s (32 atoms, 9 k-points, 4 steps) to 66 s (64 atoms, 9 k-points, 5 steps) on 16 vCPUs (AMD EPYC), summing to 4.1 min.", "r²SCAN single point with band energies, 3 runs (cell with vacuum): from 64 s (48 atoms, 49 k-points, bands at 7 k-points) to 2.2 min (64 atoms, 16 k-points, bands at 16 k-points) on 16 vCPUs (AMD EPYC), summing to 4.7 min.", "r²SCAN single point with band energies, 2 runs (8 atoms, bands at 1 k-point): 9 s (108 k-points) and 11 s (112 k-points) on 4 vCPUs (AMD EPYC).", "HSE06 single point with band energies (8 atoms, 108 k-points, bands at 5 k-points): 26 s on 16 vCPUs (AMD EPYC).", "HSE06 single point, 3 runs (9 k-points, cell with vacuum): from 55 s (24 atoms) to 3.4 min (48 atoms) on 16 vCPUs (AMD EPYC), summing to 6.2 min.", "Together these used 8.1 vCPU-hours.", "These runs were for 4 cuts of its faces together."]}}